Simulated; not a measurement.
{"formula": "GaMoSbO6", "space_group": "P4_2nm", "property": "electronic permittivity and Born charges", "method": {"name": "HSE06 perturbation theory, with the ions held, on the structure from r²SCAN, in its magnetic order and averaged over that order's domains", "program": "dft", "known_error": "In our tests of HSE06 on 15 magnetic insulators, beside four in which it gave no value or didn't finish, the electronic permittivity was typically 6% from the measured one, and no crystal's mean error was much over 10%, except in two compounds of Eu, whose values were 20 and 51% too high, but no tested crystal had a moment on a 4d or 5d metal."}, "notes": ["The indices and the reflectance, at normal incidence, hold well below the gap and above the vibrations, and the polarisability is by Clausius and Mossotti's relation. A single permittivity is a mean over directions, and the single index and the reflectance follow from the mean electronic permittivity. The principal indices are listed lowest first, and the birefringence is their spread.", "Tensors have x along a and y in the plane of a and b, and a Born tensor is that of the atom at its site's listed position, with a row for each direction of the field. An element's sites are numbered in the structure's order.", "The structure's stability wasn't tested in HSE06.", "The values leave out spin–orbit coupling.", "The remaining notes are on the crystal's structure and ground state.", "r²SCAN can choose the wrong magnetic order, or give one to a crystal that really has none."], "caution": "Some of these results are doubtful; see the notes after them.", "structure": {"cell": {"a": 4.621, "c": 9.297}, "sites": [["Ga", "2a", 0, 0, 0], ["Mo", "2a", 0, 0, 0.3324], ["Sb", "2a", 0, 0, 0.6658], ["O", "4c", 0.194, 0.194, 0.8331], ["O", "4c", 0.1958, 0.1958, 0.1629], ["O", "4c", 0.1976, 0.1976, 0.5016]], "relaxed_in": "r²SCAN", "starting_structure": "a calculated one from the Alexandria database"}, "values": {"electronic_permittivity": 4.82, "refractive_index": 2.2, "principal_refractive_indices": [2.144, 2.144, 2.296], "birefringence": 0.152, "reflectance_below_the_gap": 0.14, "electronic_polarisability_Å3_per_formula_unit": 13.3, "electronic_permittivity_tensor": [[4.6, 0, 0], [0, 4.6, 0], [0, 0, 5.27]], "born_charges_e": [{"site": "Ga", "mean": 3.63, "tensor": [[3.54, -0.35, 0], [-0.35, 3.54, 0], [0, 0, 3.8]]}, {"site": "Mo", "mean": 5.06, "tensor": [[4.86, -1.06, 0], [-1.06, 4.86, 0], [0, 0, 5.48]]}, {"site": "Sb", "mean": 5.23, "tensor": [[5.16, -0.48, 0], [-0.48, 5.16, 0], [0, 0, 5.36]]}, {"site": "O1", "mean": -2.43, "tensor": [[-2.67, -1.33, -0.17], [-1.33, -2.67, -0.17], [-0.1, -0.1, -1.96]]}, {"site": "O2", "mean": -2.34, "tensor": [[-2.22, -0.89, 0.43], [-0.89, -2.22, 0.43], [0.52, 0.52, -2.6]]}, {"site": "O3", "mean": -2.19, "tensor": [[-1.9, -0.62, -0.28], [-0.62, -1.9, -0.28], [-0.32, -0.32, -2.76]]}]}, "ground_state": {"method": "r²SCAN", "program": "dft", "energy_above_hull_meV_per_atom": 60, "magnetic_order": "antiferromagnetic"}, "notes_on_the_results": {"notes": ["Where the gap without exact exchange is narrow or closed, as it is here, HSE06's electronic permittivity can be far off.", "The remaining notes are on the crystal's structure and ground state.", "In its magnetic order, a distortion strains the crystal by up to 0.6% and shifts atoms by up to 0.02 Å, which is averaged out in the structure that is given.", "Without a U, the gap in r²SCAN of a compound with moments on an open d shell can be several times too narrow."]}, "run_times": {"this_property": ["HSE06 single point (36 atoms, 24 k-points, spin-polarised): 93 s on 16 vCPUs (AMD EPYC).", "HSE06 DFPT permittivity and Born charges with their ground state (36 atoms, 24 k-points, further k-points of its own for the field's response, spin-polarised): 13 min on 32 vCPUs (AMD EPYC).", "Together these used 7.3 vCPU-hours."]}}